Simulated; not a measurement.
{"property": "XPS core-level shifts at a defect", "host": "zinc-blende InP", "formula": "InP", "space_group": "F-43m", "defect": "Mg on a site of In next to P on a site of In", "symbol": "Mg_In–P_In(+1)", "charge": 1, "series": ["Core-level shifts of Mg in zinc-blende InP", "Core-level shifts of the host's atoms around a guest on a site of In next to P on a site of In in zinc-blende InP"], "method": "Every value is calculated by DFT, and not measured, in the plane-wave PAW program VASP 6.6.1. The cell has 216 sites, on a lattice from r²SCAN in our DFT code, with one mean-value k-point, a cutoff of 320 eV and the PAW files In, Mg_GW and P_GW. The In that gets a hole has In_d instead, whose d shell is in the valence, both with the hole and without, but not in the relaxation or the table of atoms. The start is the lowest state of this charge in an earlier search of many sites, shapes and spins, in r²SCAN and HSE06. Its relaxation is in the meta-GGA r²SCAN, as a closed shell. That state's bonds, charges and core levels are used to choose at most three atoms, within 5.5 Å of the defect. On that structure, r²SCAN, the screened hybrid HSE06 and the GGA PBEsol give each one's binding energy as the difference of two total energies (ΔSCF), without and with a whole core hole. Its electron leaves the cell, the valence electrons relax, and the atoms and the other core electrons are held. The hole has no spin, and there is no spin–orbit coupling. Such an energy holds a constant of the PAW file, so only its shift is given, from a reference in the same supercell. Our own code aligns each cell with the perfect one by its far atoms' core levels, and takes out the potential of a charged defect's images, as Kumagai and Oba's point charges (Phys. Rev. B 89, 195205) in the crystal's calculated static permittivity. Bader charges are from critic2, with the smooth valence density summed in the whole density's basins, so they can differ from all-electron ones. The warm-ups start from neutral atoms' density, which in a charged cell draws a harmless warning from VASP's mixer (BRMIX).", "definitions": "A positive shift is to a higher binding energy. It's that between two peaks of one sample, with one Fermi level, in the limit of few defects. A defect that moves the Fermi level also moves all the peaks together, which isn't counted. A charged defect's own potential is counted, with no screening by free carriers or by a nearby defect of the other sign. The initial-state part is from the Kohn–Sham core level in the ground state, and the screening part is the rest, which is negative where the electrons screen the hole better than at the reference. The final state is the one that an SCF with a closed shell reached, and there are no satellites, widths or intensities. Few atoms lie beside a dilute defect, so a shift doesn't show that its peak could be seen. A small v is a vacancy.", "lab_check": "This method missed its lab check, whose mark was a mean miss of 25%. On 36 shifts of a host's atom with one or two known bonds changed, r²SCAN's mean miss was 0.63 eV, or 56% of the measured shifts' mean size (59% in HSE06 and 52% in PBEsol). Of the 34 that were measured at 0.3 eV or more, it gave 33 the right sign and 1 almost no shift, but it gave the smaller shift of Si–H in silicon the wrong sign. All are lines of O, C, Si, Ge or As, so no metal's line was checked, and none was measured at a lone defect in a bulk crystal. They are of the same bond at a surface, at an interface or in a film, where its strain, screening and charge differ. Our shift was too large in 13 of the 14 where our defect was charged (mostly O–H), and too small in 15 of the 22 where it was neutral. On 6 shifts between two forms of a guest, mostly in heavily doped or implanted samples, r²SCAN's mean miss was 2.55 eV (89%), with every sign right. Most of that miss is from two shifts in SiO₂ between forms of opposite charge, which it made about 2.5 times too large.", "known_error": "In our tests in r²SCAN, a cell about twice as large moved 35 shifts at 16 charged defects by a mean 0.02 eV (1.5% of their mean size) and at most 0.08, and 12 shifts at 6 neutral ones by a mean 0.04 eV (6%) and at most 0.15, at a deep defect in silicon. A cutoff of 600 eV with harder PAW files for the light elements moved 20 shifts by a mean 0.01 eV (0.7%). Like atoms' core levels in the perfect cells differ by up to 0.04 eV, and mostly by under 0.01, so a shift of under 0.1 eV means little. Searching 61 defects again, with three times the random moves, found a lower state at 7 of their 183 stable charges (4%).", "notes": ["With one k-point, atoms that should be alike beside a deep defect in silicon can differ in their places and shifts, and the most shifted of them is the one given. This host's narrow gap probably gives it the same error.", "In our test on one pair of gas molecules, the frozen core of this PAW file for Mg made the Mg 2p shift 13% larger than all-electron ΔSCF's in PySCF.", "In our tests on a few gas molecules, the frozen core of this PAW file for P made P 2p shifts about 8% larger than all-electron ΔSCF's in PySCF."], "lines": [{"line": "Mg 2p", "atom": "Mg1", "which": "the defect's own Mg", "neighbours_in_r²SCAN": "4 P at 2.48 to 2.63 Å", "Bader_charge_in_r²SCAN_e": 1.55, "against": "the line of Mg_In(-1) in the same crystal", "shift_eV": {"r²SCAN": 0.69, "HSE06": 0.7, "PBEsol": 0.65}, "agreement_between_methods": "The three methods agree on the sign. They span 0.05 eV, or 7% of their mean size.", "parts_in_r²SCAN_eV": {"initial_state": 0.69, "screening": 0.0}, "alignment_and_images_included_in_r²SCAN_eV": 0.33, "reference_sites_in_r²SCAN": [{"neighbours": "4 P at 2.51 Å", "Bader_charge_e": 1.55}]}, {"line": "P 2p", "atom": "P2", "which": "part of the defect itself, on no site of P's own or sharing one", "neighbours_in_r²SCAN": "4 P at 2.21 to 2.25 Å", "Bader_charge_in_r²SCAN_e": 0.06, "against": "the line of P in the perfect crystal", "shift_eV": {"r²SCAN": 3.54, "HSE06": 3.58, "PBEsol": 3.15}, "agreement_between_methods": "The three methods agree on the sign. They span 0.43 eV, or 13% of their mean size.", "parts_in_r²SCAN_eV": {"initial_state": 3.36, "screening": 0.18}, "alignment_and_images_included_in_r²SCAN_eV": 0.14, "reference_sites_in_r²SCAN": [{"neighbours": "4 In at 2.56 Å", "Bader_charge_e": -0.82}]}, {"line": "In 3d", "atom": "In14", "which": "of the In at and around the defect, the one with the largest initial-state shift, which is on or near a site of its own, 4.1 Å from the nearest part of the defect", "neighbours_in_r²SCAN": "4 P at 2.54 to 2.67 Å", "Bader_charge_in_r²SCAN_e": 0.82, "against": "the line of In in the perfect crystal", "shift_eV": {"r²SCAN": 0.4, "HSE06": 0.42, "PBEsol": 0.36}, "agreement_between_methods": "The three methods agree on the sign. They span 0.06 eV, or 15% of their mean size.", "parts_in_r²SCAN_eV": {"initial_state": 0.41, "screening": -0.01}, "alignment_and_images_included_in_r²SCAN_eV": 0.13, "reference_sites_in_r²SCAN": [{"neighbours": "4 P at 2.56 Å", "Bader_charge_e": 0.82}]}], "structure_in_r²SCAN": {"shape": "One Mg lies on a 4-fold site of In, with 4 P at 2.48 to 2.63 Å. One P lies on a 4-fold site of In, with 4 P at 2.21 to 2.25 Å. Those two atoms are 4.13 Å apart.", "largest_force_eV_per_Å": 0.03, "triplet_above_the_closed_shell_at_this_structure_and_k_point_eV": 1.35, "nearest_and_most_shifted_atoms": {"columns": "atom, x, y and z (Å from the defect's middle), Bader charge (e), and initial-state shift (eV; In 3d, Mg 2p and P 2p) from its own site in the perfect crystal, or for one of the defect's own atoms from its reference. The initial-state shifts of In are rough here, with the d shell frozen, which has moved them by up to 0.6 eV, or more than their size", "rows": ["Mg1 -1.460 0.031 1.461 +1.55 +0.69", "P2 1.460 -0.031 -1.461 +0.06 +3.36", "P3 0.160 -1.262 -0.162 -0.70 +0.78", "P4 2.769 -1.306 -2.769 -0.55 +1.13", "P5 0.160 1.283 -2.744 -0.55 +1.10", "P6 2.743 1.283 -0.161 -0.55 +1.11", "P7 -0.062 1.422 2.968 -1.05 -0.29", "P8 -2.968 1.421 0.062 -1.05 -0.29", "P9 -2.903 -1.441 2.900 -1.05 -0.30", "In10 1.360 2.889 1.503 +0.82 +0.36", "In11 -1.504 2.888 -1.363 +0.82 +0.36", "In12 -1.444 -2.903 -1.499 +0.82 +0.42", "In13 1.497 -2.903 1.443 +0.82 +0.42", "In14 1.397 -2.933 -4.378 +0.82 +0.47", "In15 4.377 -2.934 -1.399 +0.82 +0.46", "In16 -1.470 -0.068 -4.369 +0.82 +0.44", "In17 4.369 2.902 -1.508 +0.82 +0.46"]}, "references": {"Mg_In(-1)": "One Mg lies on a 4-fold site of In, with 4 P at 2.51 Å."}, "primitive_cell_Å": ["2.9534 -2.9534 0.0000", "-2.9534 0.0000 -2.9533", "2.9534 2.9534 0.0000"], "supercell_matrix": [[-3, -6, -3], [-3, 0, 3], [-3, 0, -3]], "nearest_image_Å": 17.7}, "run_times": ["r²SCAN relaxation in VASP, with core levels and a triplet's single point, 2 runs (216 atoms): 1,420 to 1,610 s each on 16 vCPUs (AMD EPYC).", "r²SCAN relaxation of the perfect cell in VASP, with core levels (216 atoms): 286 s on 16 vCPUs (Intel Xeon).", "r²SCAN single point in VASP, and its Bader charges in critic2, 3 runs (216 atoms): 356 to 592 s each on 16 vCPUs (AMD EPYC).", "r²SCAN single points without a core hole and with each, in VASP, from a semilocal warm-up, 5 runs (216 atoms): 684 to 1,050 s each on 16 vCPUs (AMD EPYC, Intel Xeon).", "HSE06 single point without a core hole, in VASP, from a semilocal warm-up, 5 runs (216 atoms): 1,389 to 3,021 s each on 16 vCPUs (AMD EPYC, Intel Xeon).", "HSE06 single point with a core hole, in VASP, from a semilocal warm-up, 6 runs (216 atoms): 1,617 to 2,738 s each on 16 vCPUs (AMD EPYC).", "PBEsol single points without a core hole and with each, in VASP, from a semilocal warm-up, 5 runs (216 atoms): 291 to 1,119 s each on 16 vCPUs (AMD EPYC).", "PBEsol single point without a core hole, in VASP, from a semilocal warm-up (216 atoms): 126 s on 16 vCPUs (Intel Xeon)."]}